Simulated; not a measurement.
{"material": "amorphous Hf₀.₆Zr₀.₄O₂ on GaAs", "family": "amorphous insulators on silicon, germanium and other cubic channels", "design": {"channel": "GaAs", "host": "Hf", "guest": "Zr", "share": 0.4, "nitrogen": 0}, "what": "one periodic stack of amorphous Hf₀.₆Zr₀.₄O₂ and GaAs(001), with two interfaces", "formula": "Ga48Hf25Zr17As40O96", "method": "A stack is periodic, with two abrupt interfaces on GaAs(001), and has no native oxide, interlayer, hydrogen or fixed charge. Both of the channel's faces end in Ga. The insulator has just enough extra anions to take the electrons of the faces' cut bonds. The insulator was melted and quenched between the faces by the learned potential PET-MAD, with every mass set to 25 u, under restraints that keep the channel whole, its back bonds free of anions, the anions apart and the film unpolarised. Then r²SCAN relaxed it for up to about eight steps at one k-point, with the channel's inner planes held, and lined up the two sides by the potentials at their atoms. The insulator's edges are medians over 6 cells of the glass alone, which PET-MAD quenched and r²SCAN relaxed. They are from PBE0 with 1/ε∞ of exact exchange, in one snapshot of PET-MAD's zero-point and 300 K vibrations. The channel's edges are HSE06's at r²SCAN's lattice, with the valence edge raised as spin–orbit coupling raises r²SCAN's. The code is our DFT code, but for the channel's lattice and spin–orbit shift and the glass's ε∞, which are VASP's.", "check_against_measurements": {"summary": "This method failed its check, against internal photoemission from one group on 12 channels and photoemission from seven groups on silicon. Between channels, a change in the insulator's conduction edge over the channel's valence edge was 0.68 eV off (root mean square), where 0.5 was allowed and predicting no change gives 0.70. A change of insulator was 0.69 eV off for electrons, against 0.64, and 0.87 for holes, against 0.92. Without silica, both were about twice as far off as predicting no change. Against internal photoemission, the conduction edges of insulators other than silica lay 0.5 eV too low on silicon, on average, and 0.5 eV too high on germanium. Barriers for holes were 0.7 eV too high on average, and Al₂O₃'s and HfO₂'s on silicon 0.9 to 2.3 eV too high. Nine of the alloy channels weren't compared, SiGe among them. The channel's gap, which the barrier for electrons subtracts, is unchecked, as are the density, the permittivity and the bonds.", "properties": {}}, "caveats": ["The potential feels no long-range field, and it sets where the ions near the interface end up, and so the interface's dipole. Melting eight pairs again in r²SCAN moved their mean barriers by up to 0.7 eV, and the standard errors leave that out.", "A stack has a gap if r²SCAN gives it over 0.3 eV at its one k-point. The others are averaged in, and the mean is unsound if they are the majority.", "By our own rule, a cell is partly crystallised if its cations' strongest Bragg peak is over half a perfect crystal's. Glassy ones have 0.15 to 0.4 of it, and some lie between.", "The hybrid's gaps of these glasses can miss those of real films by about 2 eV either way. Silica's is 9.9 eV against a measured 8.9 (Afanas'ev and Stesmans, 2000)."], "this_stack": {"electron_barrier_ev": 1.524, "hole_barrier_ev": 3.042, "r2scan_gap_at_one_k_point_ev": 1.814}, "mean_of_all_stacks": {"electron_barrier_ev": 1.793, "hole_barrier_ev": 2.772, "percent_with_a_gap": 100.0}, "partly_crystallised": false, "strongest_bragg_peak_of_the_cations": 0.368, "mean_atom_of_the_channel_faces": {"bonds_to_insulator_anions": 2.0, "bonds_to_insulator_cations": 0.062, "bonds_along_the_face": 0.0, "share_with_under_four_bonds": 0.0}, "largest_force_left_ev_angstrom": 0.092, "quench_ps": 13.8, "structure_from_learned_potential": {"lattice_angstrom": [[11.336, 0.0, 0.0], [0.0, 11.336, 0.0], [0.0, 0.0, 30.624]], "sites_fractional": [["Ga", 0.9785, 0.9959, 0.4705], ["Ga", 0.2771, 0.265, 0.4595], ["Ga", 0.9952, 0.5265, 0.466], ["Ga", 0.2122, 0.7369, 0.462], ["Ga", 0.5101, 0.0389, 0.4621], ["Ga", 0.7112, 0.2484, 0.4648], ["Ga", 0.4753, 0.4796, 0.4624], ["Ga", 0.7706, 0.7838, 0.471], ["As", 0.1215, 0.3834, 0.4226], ["As", 0.3777, 0.1319, 0.4103], ["As", 0.1155, 0.8874, 0.4188], ["As", 0.3683, 0.6303, 0.4212], ["As", 0.6216, 0.3857, 0.4129], ["As", 0.8669, 0.1344, 0.4233], ["As", 0.6294, 0.8884, 0.4218], ["As", 0.8721, 0.6433, 0.4175], ["Ga", 0.0007, 0.2546, 0.3741], ["Ga", 0.2499, 0.0013, 0.37], ["Ga", 0.0004, 0.7559, 0.3701], ["Ga", 0.2474, 0.5007, 0.3722], ["Ga", 0.5047, 0.2545, 0.3673], ["Ga", 0.7524, 0.0036, 0.3722], ["Ga", 0.5043, 0.756, 0.374], ["Ga", 0.7547, 0.5087, 0.3705], ["As", 0.125, 0.125, 0.3239], ["As", 0.375, 0.375, 0.3239], ["As", 0.125, 0.625, 0.3239], ["As", 0.375, 0.875, 0.3239], ["As", 0.625, 0.125, 0.3239], ["As", 0.875, 0.375, 0.3239], ["As", 0.625, 0.625, 0.3239], ["As", 0.875, 0.875, 0.3239], ["Ga", 0.0, 0.0, 0.2776], ["Ga", 0.25, 0.25, 0.2776], ["Ga", 0.0, 0.5, 0.2776], ["Ga", 0.25, 0.75, 0.2776], ["Ga", 0.5, 0.0, 0.2776], ["Ga", 0.75, 0.25, 0.2776], ["Ga", 0.5, 0.5, 0.2776], ["Ga", 0.75, 0.75, 0.2776], ["As", 0.125, 0.375, 0.2314], ["As", 0.375, 0.125, 0.2314], ["As", 0.125, 0.875, 0.2314], ["As", 0.375, 0.625, 0.2314], ["As", 0.625, 0.375, 0.2314], ["As", 0.875, 0.125, 0.2314], ["As", 0.625, 0.875, 0.2314], ["As", 0.875, 0.625, 0.2314], ["Ga", 0.0, 0.25, 0.1851], ["Ga", 0.25, 0.0, 0.1851], ["Ga", 0.0, 0.75, 0.1851], ["Ga", 0.25, 0.5, 0.1851], ["Ga", 0.5, 0.25, 0.1851], ["Ga", 0.75, 0.0, 0.1851], ["Ga", 0.5, 0.75, 0.1851], ["Ga", 0.75, 0.5, 0.1851], ["As", 0.125, 0.125, 0.1388], ["As", 0.375, 0.375, 0.1388], ["As", 0.125, 0.625, 0.1388], ["As", 0.375, 0.875, 0.1388], ["As", 0.625, 0.125, 0.1388], ["As", 0.875, 0.375, 0.1388], ["As", 0.625, 0.625, 0.1388], ["As", 0.875, 0.875, 0.1388], ["Ga", 0.0048, 0.9911, 0.0926], ["Ga", 0.2609, 0.2411, 0.0934], ["Ga", 0.0014, 0.4982, 0.093], ["Ga", 0.2563, 0.7462, 0.0892], ["Ga", 0.5036, 0.9911, 0.0903], ["Ga", 0.7504, 0.2502, 0.0939], ["Ga", 0.5054, 0.4951, 0.0898], ["Ga", 0.7531, 0.7476, 0.0916], ["As", 0.1358, 0.3718, 0.0501], ["As", 0.3826, 0.1195, 0.0439], ["As", 0.1235, 0.8646, 0.0422], ["As", 0.3944, 0.6268, 0.0402], ["As", 0.6281, 0.3612, 0.0431], ["As", 0.8738, 0.1191, 0.0526], ["As", 0.6325, 0.8637, 0.0421], ["As", 0.8758, 0.6168, 0.0442], ["Ga", 0.0183, 0.2307, 0.0127], ["Ga", 0.2403, 0.0096, 0.0007], ["Ga", 0.0148, 0.7154, 0.9961], ["Ga", 0.2497, 0.5044, 0.0049], ["Ga", 0.5328, 0.2093, 0.9941], ["Ga", 0.7438, 0.0113, 0.0006], ["Ga", 0.5507, 0.7184, 0.9882], ["Ga", 0.7494, 0.4925, 0.9985], ["O", 0.0062, 0.0603, 0.5276], ["O", 0.116, 0.3389, 0.5482], ["Hf", 0.2963, 0.0592, 0.7053], ["O", 0.4463, 0.7445, 0.5572], ["O", 0.7907, 0.6508, 0.6711], ["Hf", 0.4354, 0.1187, 0.6157], ["O", 0.9006, 0.0426, 0.7944], ["O", 0.8393, 0.2934, 0.7576], ["O", 0.7569, 0.5858, 0.5931], ["O", 0.3272, 0.0202, 0.7674], ["Hf", 0.3483, 0.9007, 0.5522], ["Hf", 0.8096, 0.4066, 0.8087], ["Hf", 0.0995, 0.8712, 0.6371], ["O", 0.7131, 0.3279, 0.5174], ["O", 0.9396, 0.2392, 0.9584], ["Zr", 0.984, 0.1854, 0.7646], ["O", 0.2596, 0.7172, 0.9092], ["Zr", 0.2634, 0.8874, 0.8934], ["Zr", 0.8789, 0.4029, 0.7025], ["Hf", 0.0235, 0.9903, 0.8415], ["O", 0.131, 0.6037, 0.9846], ["Zr", 0.1479, 0.694, 0.7971], ["O", 0.8302, 0.5549, 0.8499], ["Hf", 0.6441, 0.5571, 0.6459], ["Hf", 0.4204, 0.591, 0.8513], ["Hf", 0.6422, 0.5998, 0.7722], ["O", 0.8079, 0.4445, 0.9421], ["Zr", 0.5341, 0.862, 0.6703], ["O", 0.8808, 0.868, 0.8476], ["O", 0.5742, 0.1741, 0.4872], ["O", 0.9387, 0.3568, 0.6391], ["O", 0.0135, 0.5707, 0.5909], ["O", 0.1187, 0.1153, 0.8057], ["Hf", 0.7697, 0.9114, 0.7909], ["O", 0.233, 0.1555, 0.4989], ["O", 0.5794, 0.1694, 0.5808], ["O", 0.1791, 0.9524, 0.6852], ["O", 0.394, 0.3516, 0.488], ["Hf", 0.3813, 0.6648, 0.6099], ["O", 0.4625, 0.5193, 0.6368], ["O", 0.644, 0.1111, 0.9741], ["O", 0.297, 0.9578, 0.949], ["O", 0.8799, 0.8866, 0.4982], ["Zr", 0.6859, 0.5265, 0.9014], ["O", 0.6773, 0.9555, 0.662], ["O", 0.8411, 0.8783, 0.7281], ["Zr", 0.1708, 0.4447, 0.7282], ["Zr", 0.3898, 0.6741, 0.7302], ["Hf", 0.4592, 0.3726, 0.7782], ["O", 0.0642, 0.6483, 0.8564], ["O", 0.6348, 0.4022, 0.5893], ["O", 0.694, 0.7078, 0.5174], ["O", 0.453, 0.5735, 0.7846], ["O", 0.6963, 0.9699, 0.5435], ["Zr", 0.5268, 0.3065, 0.5379], ["Hf", 0.778, 0.0327, 0.7048], ["O", 0.9881, 0.702, 0.9344], ["Hf", 0.2981, 0.1542, 0.8167], ["O", 0.3167, 0.7671, 0.7833], ["Zr", 0.725, 0.5084, 0.5342], ["O", 0.0908, 0.9634, 0.9042], ["O", 0.5733, 0.6146, 0.7121], ["O", 0.2505, 0.5674, 0.5832], ["Hf", 0.8626, 0.9782, 0.5638], ["O", 0.5296, 0.2456, 0.6573], ["O", 0.2834, 0.0537, 0.5817], ["O", 0.4359, 0.0114, 0.6745], ["O", 0.2563, 0.265, 0.8686], ["O", 0.6335, 0.4207, 0.7862], ["O", 0.0457, 0.3107, 0.7211], ["O", 0.0145, 0.7965, 0.5797], ["O", 0.1084, 0.6267, 0.4922], ["O", 0.4476, 0.2057, 0.789], ["O", 0.968, 0.3236, 0.8272], ["O", 0.7401, 0.7044, 0.9039], ["O", 0.9933, 0.7596, 0.6669], ["O", 0.6412, 0.5881, 0.9691], ["O", 0.6101, 0.9056, 0.8281], ["O", 0.2344, 0.3203, 0.7834], ["Hf", 0.8912, 0.6902, 0.6153], ["O", 0.9612, 0.0943, 0.7076], ["O", 0.7942, 0.8289, 0.5946], ["Zr", 0.3754, 0.368, 0.9062], ["O", 0.4354, 0.4051, 0.8406], ["O", 0.1068, 0.2178, 0.6172], ["O", 0.3885, 0.2898, 0.5891], ["O", 0.7892, 0.1985, 0.6757], ["O", 0.0508, 0.4228, 0.8975], ["O", 0.8287, 0.1429, 0.5957], ["O", 0.8575, 0.9613, 0.9614], ["Hf", 0.6856, 0.2594, 0.6252], ["O", 0.4978, 0.5178, 0.9048], ["Zr", 0.0937, 0.4085, 0.6064], ["O", 0.2542, 0.5191, 0.8623], ["Zr", 0.625, 0.8247, 0.565], ["O", 0.4614, 0.2742, 0.9461], ["O", 0.3073, 0.1987, 0.6678], ["O", 0.5286, 0.8011, 0.9375], ["Zr", 0.9058, 0.7074, 0.8753], ["O", 0.7528, 0.735, 0.7786], ["O", 0.107, 0.5093, 0.7894], ["Hf", 0.4319, 0.8982, 0.7996], ["O", 0.4862, 0.9377, 0.6001], ["O", 0.1109, 0.1082, 0.9859], ["O", 0.4458, 0.955, 0.5059], ["O", 0.5769, 0.7285, 0.6261], ["O", 0.2229, 0.6189, 0.733], ["O", 0.7155, 0.4127, 0.6714], ["O", 0.9898, 1.0, 0.6191], ["Hf", 0.9553, 0.1675, 0.6437], ["Hf", 0.5984, 0.7938, 0.8801], ["Hf", 0.1345, 0.6794, 0.5561], ["Zr", 0.1446, 0.1636, 0.5523], ["O", 0.9982, 0.5339, 0.7068], ["O", 0.8799, 0.5064, 0.5067], ["O", 0.4276, 0.7809, 0.8548], ["O", 0.5494, 0.492, 0.5162], ["O", 0.0131, 0.7509, 0.7682], ["O", 0.9468, 0.1376, 0.883], ["O", 0.2277, 0.805, 0.517], ["O", 0.8095, 0.5303, 0.754], ["O", 0.2381, 0.7951, 0.6017], ["O", 0.6826, 0.0332, 0.7565], ["Hf", 0.1393, 0.3914, 0.8365], ["O", 0.2095, 0.4266, 0.6583], ["O", 0.749, 0.3543, 0.8685], ["O", 0.4974, 0.8335, 0.7395], ["O", 0.1468, 0.8643, 0.8335], ["O", 0.378, 0.7454, 0.6697], ["O", 0.3713, 0.417, 0.7204], ["O", 0.2681, 0.4588, 0.9465], ["Hf", 0.3807, 0.3618, 0.6538], ["Zr", 0.8932, 0.6962, 0.7254], ["Hf", 0.9076, 0.3195, 0.901], ["O", 0.6016, 0.6344, 0.8438], ["Zr", 0.1441, 0.5891, 0.9167], ["Hf", 0.9828, 0.0625, 0.9412], ["O", 0.3547, 0.0059, 0.8499]]}, "structure_after_r2scan": {"lattice_angstrom": [[11.336, 0.0, 0.0], [0.0, 11.336, 0.0], [0.0, 0.0, 30.624]], "sites_fractional": [["Ga", 0.975, 0.9913, 0.4703], ["Ga", 0.2736, 0.262, 0.4586], ["Ga", 0.9912, 0.521, 0.4657], ["Ga", 0.2076, 0.7332, 0.4616], ["Ga", 0.5075, 0.0333, 0.4624], ["Ga", 0.707, 0.2446, 0.4643], ["Ga", 0.4707, 0.4769, 0.4624], ["Ga", 0.768, 0.7787, 0.4702], ["As", 0.119, 0.3806, 0.4224], ["As", 0.3766, 0.1285, 0.4104], ["As", 0.1133, 0.8856, 0.4187], ["As", 0.3652, 0.6285, 0.4213], ["As", 0.6183, 0.3841, 0.4131], ["As", 0.8646, 0.132, 0.4237], ["As", 0.6275, 0.8856, 0.4219], ["As", 0.8701, 0.6404, 0.4172], ["Ga", 0.9989, 0.2518, 0.3739], ["Ga", 0.2483, 0.9998, 0.37], ["Ga", 0.9989, 0.7541, 0.3701], ["Ga", 0.2457, 0.499, 0.3721], ["Ga", 0.5026, 0.2526, 0.3675], ["Ga", 0.7509, 0.002, 0.3722], ["Ga", 0.5026, 0.7544, 0.374], ["Ga", 0.7526, 0.5062, 0.3705], ["As", 0.125, 0.125, 0.3239], ["As", 0.375, 0.375, 0.3239], ["As", 0.125, 0.625, 0.3239], ["As", 0.375, 0.875, 0.3239], ["As", 0.625, 0.125, 0.3239], ["As", 0.875, 0.375, 0.3239], ["As", 0.625, 0.625, 0.3239], ["As", 0.875, 0.875, 0.3239], ["Ga", 0.0, 0.0, 0.2776], ["Ga", 0.25, 0.25, 0.2776], ["Ga", 0.0, 0.5, 0.2776], ["Ga", 0.25, 0.75, 0.2776], ["Ga", 0.5, 0.0, 0.2776], ["Ga", 0.75, 0.25, 0.2776], ["Ga", 0.5, 0.5, 0.2776], ["Ga", 0.75, 0.75, 0.2776], ["As", 0.125, 0.375, 0.2314], ["As", 0.375, 0.125, 0.2314], ["As", 0.125, 0.875, 0.2314], ["As", 0.375, 0.625, 0.2314], ["As", 0.625, 0.375, 0.2314], ["As", 0.875, 0.125, 0.2314], ["As", 0.625, 0.875, 0.2314], ["As", 0.875, 0.625, 0.2314], ["Ga", 0.0, 0.25, 0.1851], ["Ga", 0.25, 0.0, 0.1851], ["Ga", 0.0, 0.75, 0.1851], ["Ga", 0.25, 0.5, 0.1851], ["Ga", 0.5, 0.25, 0.1851], ["Ga", 0.75, 0.0, 0.1851], ["Ga", 0.5, 0.75, 0.1851], ["Ga", 0.75, 0.5, 0.1851], ["As", 0.125, 0.125, 0.1388], ["As", 0.375, 0.375, 0.1388], ["As", 0.125, 0.625, 0.1388], ["As", 0.375, 0.875, 0.1388], ["As", 0.625, 0.125, 0.1388], ["As", 0.875, 0.375, 0.1388], ["As", 0.625, 0.625, 0.1388], ["As", 0.875, 0.875, 0.1388], ["Ga", 0.0051, 0.9912, 0.0928], ["Ga", 0.261, 0.2408, 0.0927], ["Ga", 0.0019, 0.4976, 0.0929], ["Ga", 0.2563, 0.7459, 0.0893], ["Ga", 0.504, 0.9911, 0.0898], ["Ga", 0.7501, 0.2504, 0.0936], ["Ga", 0.5058, 0.4952, 0.0898], ["Ga", 0.7532, 0.7473, 0.0913], ["As", 0.1359, 0.3728, 0.0492], ["As", 0.382, 0.1179, 0.0425], ["As", 0.122, 0.8641, 0.0421], ["As", 0.3954, 0.6281, 0.0402], ["As", 0.6269, 0.361, 0.0426], ["As", 0.8755, 0.12, 0.0523], ["As", 0.6336, 0.8647, 0.0413], ["As", 0.8767, 0.616, 0.0437], ["Ga", 0.0212, 0.2294, 0.0117], ["Ga", 0.2399, 0.005, 0.9993], ["Ga", 0.0146, 0.7157, 0.9952], ["Ga", 0.2498, 0.5072, 0.0045], ["Ga", 0.5331, 0.2089, 0.9934], ["Ga", 0.7472, 0.0129, 0.0004], ["Ga", 0.5498, 0.7189, 0.9876], ["Ga", 0.7494, 0.4921, 0.9984], ["O", 0.0006, 0.055, 0.5278], ["O", 0.1109, 0.3355, 0.5473], ["Hf", 0.2823, 0.0584, 0.7045], ["O", 0.4416, 0.7381, 0.5572], ["O", 0.7863, 0.6424, 0.6711], ["Hf", 0.4253, 0.1154, 0.6154], ["O", 0.8959, 0.0412, 0.794], ["O", 0.8315, 0.2931, 0.7569], ["O", 0.7469, 0.5837, 0.5929], ["O", 0.328, 0.0272, 0.7658], ["Hf", 0.3432, 0.8949, 0.552], ["Hf", 0.7999, 0.4054, 0.8087], ["Hf", 0.0905, 0.8649, 0.6361], ["O", 0.7076, 0.3233, 0.5172], ["O", 0.9417, 0.2399, 0.9574], ["Zr", 0.9749, 0.1846, 0.7643], ["O", 0.2705, 0.7017, 0.8996], ["Zr", 0.2631, 0.8816, 0.8908], ["Zr", 0.8723, 0.4016, 0.7023], ["Hf", 0.0189, 0.9902, 0.841], ["O", 0.1379, 0.6126, 0.9827], ["Zr", 0.1423, 0.6941, 0.7961], ["O", 0.8225, 0.5551, 0.8486], ["Hf", 0.6372, 0.5544, 0.647], ["Hf", 0.407, 0.6001, 0.8568], ["Hf", 0.6323, 0.5993, 0.7738], ["O", 0.8041, 0.4448, 0.9416], ["Zr", 0.5227, 0.8615, 0.6684], ["O", 0.8768, 0.8665, 0.8466], ["O", 0.5712, 0.1691, 0.4871], ["O", 0.9355, 0.3531, 0.6399], ["O", 0.007, 0.5646, 0.5904], ["O", 0.1134, 0.1175, 0.8046], ["Hf", 0.7659, 0.9106, 0.7898], ["O", 0.2235, 0.1522, 0.497], ["O", 0.57, 0.1634, 0.5808], ["O", 0.1716, 0.9456, 0.6839], ["O", 0.39, 0.3479, 0.4878], ["Hf", 0.3742, 0.6584, 0.6095], ["O", 0.4576, 0.514, 0.6359], ["O", 0.6459, 0.1118, 0.9739], ["O", 0.2929, 0.9412, 0.9483], ["O", 0.8751, 0.8827, 0.4977], ["Zr", 0.6777, 0.5278, 0.9021], ["O", 0.6668, 0.9542, 0.6611], ["O", 0.8372, 0.8764, 0.727], ["Zr", 0.1664, 0.4454, 0.728], ["Zr", 0.3839, 0.6729, 0.731], ["Hf", 0.447, 0.3759, 0.7814], ["O", 0.0602, 0.6462, 0.8555], ["O", 0.6297, 0.3953, 0.588], ["O", 0.6905, 0.7016, 0.5163], ["O", 0.443, 0.5792, 0.7872], ["O", 0.6882, 0.9608, 0.5429], ["Zr", 0.5221, 0.3019, 0.5372], ["Hf", 0.7725, 0.0277, 0.7029], ["O", 0.9873, 0.6981, 0.9332], ["Hf", 0.2945, 0.1541, 0.8171], ["O", 0.3096, 0.7733, 0.7822], ["Zr", 0.7203, 0.5029, 0.5339], ["O", 0.0916, 0.9654, 0.9027], ["O", 0.5661, 0.6085, 0.7131], ["O", 0.2439, 0.5608, 0.5827], ["Hf", 0.8543, 0.9733, 0.563], ["O", 0.522, 0.2415, 0.6574], ["O", 0.2768, 0.0496, 0.5804], ["O", 0.4215, 0.0088, 0.6739], ["O", 0.2506, 0.2618, 0.869], ["O", 0.6238, 0.4215, 0.7871], ["O", 0.0437, 0.3107, 0.7236], ["O", 0.0079, 0.7896, 0.579], ["O", 0.1037, 0.623, 0.4913], ["O", 0.4477, 0.2098, 0.7948], ["O", 0.9594, 0.3229, 0.8271], ["O", 0.7375, 0.7058, 0.9035], ["O", 0.9857, 0.7544, 0.6664], ["O", 0.6415, 0.5888, 0.9692], ["O", 0.6081, 0.9079, 0.8262], ["O", 0.2397, 0.3239, 0.7841], ["Hf", 0.8851, 0.6835, 0.615], ["O", 0.9565, 0.0951, 0.7066], ["O", 0.7893, 0.8236, 0.5945], ["Zr", 0.3706, 0.3653, 0.9063], ["O", 0.4335, 0.4124, 0.8436], ["O", 0.0992, 0.213, 0.6159], ["O", 0.3806, 0.2865, 0.5892], ["O", 0.7824, 0.194, 0.6745], ["O", 0.0445, 0.4238, 0.8972], ["O", 0.8209, 0.1397, 0.5942], ["O", 0.8592, 0.9617, 0.9605], ["Hf", 0.6769, 0.2545, 0.6246], ["O", 0.4887, 0.5233, 0.9081], ["Zr", 0.0897, 0.4039, 0.6057], ["O", 0.2468, 0.5081, 0.8623], ["Zr", 0.6212, 0.8138, 0.5644], ["O", 0.4617, 0.272, 0.945], ["O", 0.2981, 0.1969, 0.6673], ["O", 0.5256, 0.7981, 0.9361], ["Zr", 0.9016, 0.7053, 0.8744], ["O", 0.7451, 0.7342, 0.7774], ["O", 0.1034, 0.5068, 0.7894], ["Hf", 0.4296, 0.9008, 0.7975], ["O", 0.4774, 0.9317, 0.6004], ["O", 0.1139, 0.108, 0.9844], ["O", 0.4377, 0.9498, 0.5054], ["O", 0.5717, 0.725, 0.6263], ["O", 0.2159, 0.6203, 0.7332], ["O", 0.7103, 0.4081, 0.6702], ["O", 0.9782, 0.9931, 0.6195], ["Hf", 0.9475, 0.1634, 0.6421], ["Hf", 0.5985, 0.7977, 0.8793], ["Hf", 0.1286, 0.6734, 0.5554], ["Zr", 0.1391, 0.1598, 0.5509], ["O", 0.9919, 0.5317, 0.7071], ["O", 0.8756, 0.501, 0.5064], ["O", 0.4276, 0.7901, 0.8536], ["O", 0.5452, 0.4889, 0.516], ["O", 0.005, 0.7478, 0.7682], ["O", 0.9418, 0.1361, 0.8822], ["O", 0.2228, 0.7994, 0.5169], ["O", 0.8012, 0.529, 0.7544], ["O", 0.2311, 0.7876, 0.6015], ["O", 0.6796, 0.0319, 0.7547], ["Hf", 0.1329, 0.3875, 0.836], ["O", 0.2042, 0.4231, 0.6581], ["O", 0.7411, 0.3559, 0.8688], ["O", 0.4928, 0.832, 0.7383], ["O", 0.1402, 0.8622, 0.8328], ["O", 0.3726, 0.7381, 0.6693], ["O", 0.3661, 0.4194, 0.7202], ["O", 0.2622, 0.4552, 0.9466], ["Hf", 0.3753, 0.3584, 0.6543], ["Zr", 0.8853, 0.693, 0.7255], ["Hf", 0.9017, 0.319, 0.9006], ["O", 0.5925, 0.6355, 0.8462], ["Zr", 0.1402, 0.5841, 0.9153], ["Hf", 0.9838, 0.0631, 0.9403], ["O", 0.3468, 0.005, 0.8492]]}, "definitions": "The barrier for holes is the channel's valence edge less the insulator's, and that for electrons is the insulator's conduction edge less the channel's. By our own rule, the glass's valence edge passes over one filled level for every 20 anions, which in oxides usually puts it 0.2 to 0.7 eV under the highest, and with nitrogen can put it further. Its conduction edge passes over up to as many empty levels that are spread over fewer than ten atoms.", "run_times": ["r²SCAN and HSE06 on the channel's crystal in our DFT code (8 atoms): 46 s on 16 vCPUs (Intel Xeon).", "melt, quench and vibrations of the glass with PET-MAD, 6 runs (99 atoms): 1,323 to 3,395 s each on 4 vCPUs (AMD EPYC, Intel Xeon).", "r²SCAN relaxation of the glass in our DFT code, 6 runs (99 atoms): 97 to 280 s each on 16 vCPUs (AMD EPYC, Intel Xeon).", "levels of the glass in our DFT code, once with HSE06 and twice with dielectric-dependent PBE0, 6 runs (99 atoms): 339 to 911 s each on 16 vCPUs (AMD EPYC, Intel Xeon).", "melt and quench of the insulator on the channel with PET-MAD, 10 runs (226 atoms): 552 to 1,544 s each on 16 vCPUs (AMD EPYC, Intel Xeon).", "r²SCAN relaxation of the stack in our DFT code, 10 runs (226 atoms): 315 to 813 s each on 16 vCPUs (AMD EPYC, Intel Xeon)."]}